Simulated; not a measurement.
{"formula": "WMoS4", "space_group": "P-6m2", "property": "electric field gradients and quadrupole couplings", "method": {"name": "r²SCAN+rVV10", "program": "dft", "known_error": "In our tests on 74 crystals, 83 quadrupole couplings of various elements lay typically 10% from the measured ones, and within 25% four times in five, though small ones can be far off."}, "notes": ["The gradients are for atoms at rest. Vzz is the tensor's principal value of largest size. A coupling is the size of eQVzz/h, for the isotope's tabulated quadrupole moment Q (Stone, IAEA, INDC(NDS)-0833, 2021). A site's number counts its element's sites in the structure's order.", "Spin–orbit coupling is left out, which can move the gradients at and beside W. In our tests it moved some heavy elements' by next to nothing, and Bi's in Bi₂Se₃ by over half.", "We haven't compared a gradient at W with measurement, so the known error doesn't cover it."], "caution": "The crystal's structure or ground state is in some doubt; see the notes after the results.", "values": {"sites": {"W": {"Vzz_1e21_V_per_m2": -17.7, "asymmetry": 0.0}, "Mo": {"Vzz_1e21_V_per_m2": -7.8, "asymmetry": 0.0, "isotope": "95Mo", "quadrupole_coupling_size_MHz": 4.15, "highest_NQR_line_MHz": 1.24}, "S1": {"Vzz_1e21_V_per_m2": -5.52, "asymmetry": 0.0, "Vzz_axis": "along c", "isotope": "33S", "quadrupole_coupling_size_MHz": 9.26, "highest_NQR_line_MHz": 4.63}, "S2": {"Vzz_1e21_V_per_m2": -4.68, "asymmetry": 0.0, "Vzz_axis": "along c", "isotope": "33S", "quadrupole_coupling_size_MHz": 7.86, "highest_NQR_line_MHz": 3.93}}}, "structure": {"cell": {"a": 3.171, "c": 12.464}, "sites": [["W", "1a", 0, 0, 0], ["Mo", "1d", "1/3", "2/3", 0.5], ["S", "2g", 0, 0, 0.3751], ["S", "2h", "1/3", "2/3", 0.1253]], "relaxed_in": "r²SCAN+rVV10", "starting_structure": "a calculated one from the Alexandria database"}, "ground_state": {"method": "r²SCAN+rVV10", "program": "dft", "energy_above_hull_meV_per_atom": 0, "magnetic_order": "none"}, "notes_on_the_results": {"notes": ["By Löwdin's projections, S1's p orbital along the axis of Vzz holds 1.55 electrons, and the two across it 1.38 each on average; S2's p orbital along the axis of Vzz holds 1.55 electrons, and the two across it 1.40 each on average. These counts move charge from anions to cations, so they compare only between sites with like neighbours, and to about 0.03 electron. In our tests an imbalance of under 0.2 electron followed the gradient poorly.", "The remaining notes are on the crystal's structure and ground state.", "The crystal's relaxation began in space group P3m1 with 6 atoms in the primitive cell, and ended within 0.03 Å of the higher symmetry of space group P-6m2.", "At its size, the gap in r²SCAN+rVV10 is typically 20 to 40% too narrow, by our tests, and can be under half the real one."]}, "run_times": {"this_property": ["r²SCAN+rVV10 single point with electric field gradients (6 atoms, 432 k-points): 9 s on 4 vCPUs (AMD EPYC).", "r²SCAN+rVV10 single point (6 atoms, 432 k-points): 8 s on 4 vCPUs (AMD EPYC).", "Together these used 68 vCPU-seconds."]}}